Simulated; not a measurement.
{"formula": "Fe2IrPt5", "space_group": "Pbam", "property": "Mössbauer parameters", "of": {"nucleus": "193Ir"}, "method": {"name": "r²SCAN", "program": "dft", "known_error": "These runs use the DFT code's usual PAW data, as the ground state did."}, "notes": ["The hyperfine field rests on the calculated magnetic order, leaves out its orbital and dipolar parts, which can be as large, and isn't given as a value. It has hardly been tested at this nucleus, and may be several times off.", "Spin–orbit coupling is left out, which can move the gradients at and beside Ir and Pt. In our tests it moved some heavy elements' by next to nothing, and Bi's in Bi₂Se₃ by over half.", "The gradients are those of the magnetic state, whose order, uneven filling of the orbitals or slight distortion can give a site a gradient or an asymmetry that the structure's symmetry forbids.", "The remaining notes are on the crystal's structure and ground state.", "r²SCAN puts the magnetic metals Cr, Fe and Co too low in energy beside many of their compounds, so one that has been made can seem unstable, most of all where that element is among its competing phases.", "r²SCAN can give a metal moments that are too large, or that the real one lacks, and can choose the wrong order."], "structure": {"cell": {"a": 5.517, "b": 11.028, "c": 3.812}, "sites": [["Fe", "4g", 0.2429, 0.1225, 0], ["Ir", "2b", 0, 0, 0.5], ["Pt", "2d", 0, 0.5, 0.5], ["Pt", "4g", 0.2503, 0.8771, 0], ["Pt", "4h", -0.0014, 0.2484, 0.5]], "relaxed_in": "r²SCAN", "starting_structure": "a calculated one from the Alexandria database"}, "values": {"sites": {"Ir": {"isomer_shift_mm_per_s": -0.21, "quadrupole_splitting_mm_per_s": -0.91, "Vzz_1e21_V_per_m2": -5.84, "asymmetry": 0.2, "Vzz_axis": "at 86° to its shortest bond (to Fe)", "contact_hyperfine_field_T": null}}}, "ground_state": {"method": "r²SCAN", "program": "dft", "energy_above_hull_meV_per_atom": 13, "magnetic_order": "antiferromagnetic"}, "notes_on_the_results": {"notes": ["The parameters are for atoms at rest. Velocities are for the γ ray of 73 keV. The splitting has the sign of eQVzz, for the ground level's tabulated quadrupole moment Q of +751 mb (Stone, IAEA, INDC(NDS)-0833, 2021).", "At Ir the calculation gives a contact hyperfine field of zero.", "By Löwdin's projections in the DFT code, Ir's d orbitals hold 8.03 electrons, and dxy + dx²−y² − (dxz + dyz)/2 − dz² is +0.08, with z along the axis of Vzz. These counts move charge from anions to cations, so they compare only between sites with like neighbours, and to about 0.03 electron. A positive imbalance makes Vzz more positive, but uneven p orbitals, which aren't counted, often outweigh it.", "The isomer shift is against Ir metal, from the density at the nucleus by a straight line that is fitted to the measured shifts of 7 sites. So few sites make the known error itself unsure, and five of them are complex ions, which we calculated in salts of our own choice."]}, "run_times": {"this_property": ["r²SCAN single point with electric field gradients (32 atoms, 210 k-points, spin-polarised): 1.9 min on 16 vCPUs (Intel Xeon).", "r²SCAN single point with electric field gradients on a coarser k-mesh as a check (32 atoms, 108 k-points, spin-polarised): 91 s on 16 vCPUs (Intel Xeon).", "r²SCAN single point (32 atoms, 210 k-points, spin-polarised): 3.4 min on 16 vCPUs (Intel Xeon).", "Together these used 1.8 vCPU-hours."]}}